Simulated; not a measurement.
{"formula": "La2CoAgIn", "space_group": "P4/mmm", "property": "plasma frequency and Fermi velocity", "method": {"name": "r²SCAN", "program": "The DFT code and BoltzTraP2 26.3.1", "known_error": "In our tests on 28 metals, its plasma frequencies missed the measured ones by 13% in the median and were mostly too high, most of all in the magnets Fe and FeSn, at 1.7 and 2.6 times the measured."}, "notes": ["BoltzTraP2 interpolated the bands from 364 irreducible k-points. The sums over the Fermi surface are at 300 K, without spin–orbit coupling. The plasma frequency is Drude's, unscreened. All electrons are taken to have one mean free path λ, which isn't calculated. Correlations that make electrons heavier are left out.", "The remaining notes are on the crystal's structure and ground state.", "r²SCAN puts the magnetic metals Cr, Fe and Co too low in energy beside many of their compounds, so one that has been made can seem unstable, most of all where that element is among its competing phases."], "values": {"plasma_frequency_eV": 3.46, "rms_fermi_velocity_1e5_m_per_s": 3.85, "resistivity_times_mean_free_path_1e-16_ohm_m2": 18.2, "lowest_plasma_frequency_eV": 2.8, "highest_plasma_frequency_eV": 3.75, "resistivity_times_mean_free_path_along_best_axis_1e-16_ohm_m2": 16.1, "resistivity_times_mean_free_path_along_worst_axis_1e-16_ohm_m2": 24.7}, "structure": {"cell": {"a": 5.225, "c": 4.927}, "sites": [["La", "2e", 0, 0.5, 0.5], ["Co", "1b", 0, 0, 0.5], ["Ag", "1c", 0.5, 0.5, 0], ["In", "1a", 0, 0, 0]], "relaxed_in": "r²SCAN", "starting_structure": "a calculated one from the Alexandria database"}, "ground_state": {"method": "r²SCAN", "program": "dft", "energy_above_hull_meV_per_atom": 168, "magnetic_order": "none"}, "notes_on_the_results": {"notes": ["The plasma frequency is 3.75 eV in the ab plane and 2.80 along c, with a root mean square of 3.46. On their own k-mesh, these sums have 0.83 states per eV and atom at the Fermi level.", "The resistivity times λ is 16.1 × 10⁻¹⁶ Ω m² in the ab plane and 24.7 along c, with a harmonic mean of 18.2."]}, "run_times": {"this_property": ["r²SCAN single point with band energies, 4 runs (5 atoms, 320 k-points): from 15 s (bands at 70 k-points) to 32 s (bands at 320 k-points) on 4 vCPUs (Intel Xeon), summing to 94 s.", "r²SCAN single point with band energies (5 atoms, 320 k-points, bands at 364 k-points): 7 s on 16 vCPUs (AMD EPYC).", "BoltzTraP2, band interpolation and Boltzmann transport, 3 runs (5 atoms, 6 bands): from 3 s (70 irreducible k-points) to 5 s (364 irreducible k-points) on 4 vCPUs (AMD EPYC), summing to 12 s.", "Together these used 8.9 vCPU-minutes."]}}